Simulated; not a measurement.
{"formula": "SrPt2InGe", "space_group": "P4/nmm", "property": "optical response and colour of a metal", "method": {"name": "r²SCAN", "program": "dft", "known_error": "In our tests on 21 metals, its reflectance near 633 nm missed the measured one by 4 percentage points in the median, but by 19 to 28 in copper, TiN and AuAl₂, and in an earlier test by 38 in VN."}, "notes": ["The spectrum is that of independent particles, without local fields or spin–orbit coupling. The free electrons' damping isn't calculated, but taken as 0.1 eV. The transitions between bands are smeared by 0.1 eV, and their lifetimes, which would smooth peaks and dips, are left out.", "A reflectance is a flat surface's at normal incidence, and the colour is that of its mirror reflection in daylight. They and ε are means over polarisations. The film is free-standing and has that mean ε, and the sunlight is AM1.5G. The sphere is far smaller than the wavelength, and a value for a range is a mean over photon energy.", "The lowest plasmon is taken as the first energy at which ε₁ rises through zero with an ε₂ under 2, or under 5 if that zero is sharp. The strongest peak of energy loss can lie far higher. Over 8 eV ε₁ often grazes zero, so the plasmon can be many eV wide, and another zero could have counted. Its energy hasn't been tested against measurement."], "values": {"unscreened_plasma_energy_of_free_electrons_eV": 5.0, "least_unscreened_plasma_energy_over_polarisations_eV": 4.44, "polarisation_of_plasmon_and_onset": "across c", "lowest_plasmon_eV": 13.29, "interband_onset_eV": null, "reflectance_percent": {"450 nm": 49, "550 nm": 55, "633 nm": 64, "650 nm": 64}, "permittivity_at_633_nm": {"ε1": -8.9, "ε2": 11}, "interband_ε2": {"0.5 eV": 69, "0.75 eV": 45, "1 eV": 31, "1.25 eV": 18, "1.5 eV": 16, "2 eV": 9.6, "3 eV": 7.4, "5 eV": 5.7}, "plasmonic_quality_−ε1/ε2_at_633_nm": 0.82, "colour_CIELAB": {"L*": 80, "a*": 2, "b*": 7, "C*": 8}, "sunlight_absorbed_by_an_opaque_piece_percent": 35, "daylight_through_a_10_nm_film_percent": 42, "width_of_hyperbolic_range_eV": 0.0, "absorption_of_a_small_sphere_in_water_um2_per_um3": {"400 to 700 nm": 28, "700 to 1350 nm": 6.2}, "mean_interband_ε2_from_800_to_2500_nm": 33}, "structure": {"origin_choice": 2, "cell": {"a": 4.461, "c": 10.667}, "sites": [["Sr", "2c", 0.25, 0.25, 0.2353], ["Pt", "2a", 0.75, 0.25, 0], ["Pt", "2c", 0.25, 0.25, 0.654], ["In", "2b", 0.75, 0.25, 0.5], ["Ge", "2c", 0.25, 0.25, 0.8852]], "relaxed_in": "r²SCAN", "starting_structure": "a calculated one from the Open Quantum Materials Database"}, "ground_state": {"method": "r²SCAN", "program": "dft", "energy_above_hull_meV_per_atom": 0, "magnetic_order": "none"}, "notes_on_the_results": {"notes": ["The free electrons' plasma energy is 5.00 eV (5.3 across c and 4.4 along c). The plasmon is given for light polarised across c, where the crystal conducts best. That polarisation's ε₁ first rises through zero at 2.38 eV, but with an ε₂ of 10 that is too damped to count as a plasmon. The lowest zero that is sharp, or has little loss, is the plasmon at 13.29 eV. By axis, the lowest plasmons are: none under 8 eV (a zero at 2.38 eV is too damped) across c and 2.94 eV along c.", "For light polarised across c, the ε₂ of the transitions between bands is already over 1 at 0.3 eV, the lowest energy that is looked at, so no onset is given. A clear window, in which it stays under 1 just above the plasmon, is looked for only where the plasmon lies under 5 eV.", "At 633 nm, by axis, ε is −5.1 + 11i across c and −16 + 9.6i along c. Depending on the polarisation, it reflects 56% across c and 79% along c, a contrast of 24 points by the unrounded values.", "Between 0.5 and 5 eV, a small sphere of it in water absorbs with its most prominent peak at 2.75 eV, where its cross-section for each volume is 50 μm² per μm³ and ε is −3.0 + 3.0i for the polarisation that absorbs most. The sphere's plasmon needs ε₁ near −3.5 and a small ε₂.", "From 5.30 eV to 6.18 eV, ε₁ is negative for one polarisation and positive for another, and that is the widest of several such stretches. But to count as hyperbolic it has to be larger in size than ε₂ in both, and no such range is 0.05 eV wide. Within that stretch it comes nearest at 5.64 eV, where ε is 0.81 + 4.8i across c and −0.72 + 5.9i along c."]}, "run_times": {"this_property": ["r²SCAN single point with independent-particle optics (10 atoms, 294 k-points, 147-point k-mesh for the optics, 169 bands, k·p interpolation between the k-points): 65 s on 4 vCPUs (AMD EPYC)."]}}